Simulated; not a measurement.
{"formula": "BaTiO3", "space_group": "P4mm", "property": "shifts of the vibrations at Γ with pressure", "method": {"name": "harmonic modes at Γ, from force constants by perturbation theory in r²SCAN, in cells with 2% less and more volume, with the shape and atoms relaxed", "program": "The DFT code, with our own scripts for the modes and their slopes", "known_error": "In our tests on 14 insulators without moments, half of 62 measured slopes, all under 10 cm⁻¹ per GPa, were met within 0.4, and nine in ten within 1.1."}, "notes": ["A Grüneisen parameter is −d ln ν/d ln V, and a slope is that times the frequency over the bulk modulus, both at zero pressure and 0 K.", "A line whose frequency is imaginary or zero is given no shift.", "In our tests, two codes' Grüneisen parameters differed by up to 0.15 for lines above 170 cm⁻¹, and mostly by up to 0.4 for those from 90 to 150, and none under 90 was compared. For a line near 90 cm⁻¹ that pressure softens fast, they were −5.9 and −4.4.", "Polar modes are taken at their transverse frequencies.", "A negative frequency is an imaginary one.", "The remaining notes are on the crystal's structure and ground state.", "The gap in r²SCAN is typically 20 to 30% too narrow, by our tests."], "caution": "Some of these results are doubtful; see the notes after them.", "values": {"highest_mode_slope_cm-1_per_GPa": null, "highest_mode_gruneisen_parameter": null, "least_gruneisen_parameter_of_modes_from_50_cm-1": null, "modes": [{"frequency_cm-1": -129, "symmetry": "E", "allowed_in": "Raman and infrared", "gruneisen_parameter": null, "slope_cm-1_per_GPa": null, "kinetic_energy_and_motion": "O 54%, Ti 46%; stretches Ti–O"}, {"frequency_cm-1": 167, "symmetry": "A1", "allowed_in": "Raman and infrared", "gruneisen_parameter": null, "slope_cm-1_per_GPa": null, "kinetic_energy_and_motion": "Ba 41%, O 37%, Ti 23%"}, {"frequency_cm-1": 176, "symmetry": "E", "allowed_in": "Raman and infrared", "gruneisen_parameter": null, "slope_cm-1_per_GPa": null, "kinetic_energy_and_motion": "Ba 41%, Ti 30%, O 29%"}, {"frequency_cm-1": 294, "symmetry": "B1", "allowed_in": "Raman", "gruneisen_parameter": null, "slope_cm-1_per_GPa": null, "kinetic_energy_and_motion": "O 100%"}, {"frequency_cm-1": 305, "symmetry": "E", "allowed_in": "Raman and infrared", "gruneisen_parameter": null, "slope_cm-1_per_GPa": null, "kinetic_energy_and_motion": "O 100%"}, {"frequency_cm-1": 358, "symmetry": "A1", "allowed_in": "Raman and infrared", "gruneisen_parameter": null, "slope_cm-1_per_GPa": null, "kinetic_energy_and_motion": "Ti 53%, O 47%"}, {"frequency_cm-1": 472, "symmetry": "E", "allowed_in": "Raman and infrared", "gruneisen_parameter": null, "slope_cm-1_per_GPa": null, "kinetic_energy_and_motion": "O 97%; stretches Ti–O"}, {"frequency_cm-1": 552, "symmetry": "A1", "allowed_in": "Raman and infrared", "gruneisen_parameter": null, "slope_cm-1_per_GPa": null, "kinetic_energy_and_motion": "O 96%; stretches Ti–O"}], "bulk_modulus_GPa": 115, "percent_change_of_axes_for_1_percent_of_volume": {"a": 0.12, "c": 0.77}}, "measured": ["The measured highest Raman-active phonon that isn't an LO mode is 515 cm⁻¹, by Raman scattering, on a single crystal (Zhang et al., arXiv:2511.14974, 2025).", "A measured frequency includes anharmonicity, which a harmonic one leaves out, and a mode that the measurement doesn't see can lie higher.", "Measured: bulk modulus 162.8 GPa (tetragonal, single crystal, 298 K, Reuss value from single-crystal elastic constants).", "Measured: bulk modulus 168 GPa (tetragonal, single crystal, 298 K, Reuss value from single-crystal elastic constants)."], "structure": {"cell": {"a": 3.972, "c": 4.113}, "sites": [["Ba", "1a", 0, 0, 0], ["Ti", "1b", 0.5, 0.5, 0.4819], ["O", "1b", 0.5, 0.5, 0.0391], ["O", "2c", 0.5, 0, 0.5221]], "relaxed_in": "r²SCAN", "starting_structure": "a measured one from the Crystallography Open Database"}, "ground_state": {"method": "r²SCAN", "program": "dft", "energy_above_hull_meV_per_atom": 0, "magnetic_order": "none"}, "notes_on_the_results": {"notes": ["An imaginary frequency means that in r²SCAN the crystal would distort along that vibration. Moving the atoms along the vibration at 129i cm⁻¹ would lower the space group to Cm or Pm, or further, depending on how its components are combined.", "No shift counts as a value, since the structure is unstable as calculated.", "Its harmonic spectrum, by frozen waves, has a mode of 129i cm⁻¹ at Γ, so the crystal may distort at 0 K, and all of this is for the undistorted structure."]}, "run_times": {"this_property": ["r²SCAN relaxation in a fixed cell, 7 runs (5 atoms, 588 k-points): from 5 s (1 step) to 22 s (6 steps) on 4 vCPUs (AMD EPYC), summing to 99 s.", "r²SCAN DFPT Γ-point phonons with their ground state, 3 runs (5 atoms, 250 k-points): 94 s to 1.9 min each on 4 vCPUs (AMD EPYC), summing to 5.2 min.", "Together these used 28 vCPU-minutes."]}}